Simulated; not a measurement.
{"formula": "RbCuIrBr6", "space_group": "C2", "property": "electric field gradients and quadrupole couplings", "method": {"name": "r²SCAN+rVV10", "program": "dft", "known_error": "These runs use the DFT code's usual PAW data, as the ground state did."}, "notes": ["The gradients are for atoms at rest. Vzz is the tensor's principal value of largest size. A coupling is the size of eQVzz/h, for the isotope's tabulated quadrupole moment Q (Stone, IAEA, INDC(NDS)-0833, 2021). A site's number counts its element's sites in the structure's order.", "Spin–orbit coupling is left out, which can move the gradients at and beside Ir. In our tests it moved some heavy elements' by next to nothing, and Bi's in Bi₂Se₃ by over half.", "The gradients are those of the magnetic state, whose order, uneven filling of the orbitals or slight distortion can give a site a gradient or an asymmetry that the structure's symmetry forbids. Where it makes a site's atoms differ, the largest is given. An NQR line leaves out the hyperfine field of that order, which would split it.", "The remaining notes are on the crystal's structure and ground state.", "r²SCAN binds monovalent Cu in halides too weakly against divalent Cu and the metal, by 0.3 to 0.5 eV for each Cu atom in our tests against measurement. So it makes the real CuCl, CuBr and CuI unstable, and halides with less Cu too stable.", "Without a U, the gap in r²SCAN+rVV10 of a compound with moments on an open d shell can be several times too narrow.", "r²SCAN+rVV10 can choose the wrong magnetic order, or give one to a crystal that really has none."], "caution": "The crystal's structure or ground state is in some doubt; see the notes after the results.", "structure": {"cell": {"a": 6.455, "b": 11.427, "c": 7.662, "beta": 90.56}, "sites": [["Rb", "2a", 0, 0, 0], ["Cu", "2b", 0, 0.3384, 0.5], ["Ir", "2b", 0, 0.6764, 0.5], ["Br", "4c", 0.1453, 0.5192, 0.3175], ["Br", "4c", 0.1824, 0.8282, 0.3254], ["Br", "4c", 0.1926, 0.1877, 0.2999]], "relaxed_in": "r²SCAN+rVV10", "starting_structure": "a calculated one from the Alexandria database"}, "values": {"sites": {"Rb": {"Vzz_1e21_V_per_m2": -3.78, "asymmetry": 0.1, "isotope": "87Rb", "quadrupole_coupling_size_MHz": 12.2, "highest_NQR_line_MHz": 6.12}, "Cu": {"Vzz_1e21_V_per_m2": 16.6, "asymmetry": 0.05, "isotope": "63Cu", "quadrupole_coupling_size_MHz": 88.1, "highest_NQR_line_MHz": 44.1}, "Ir": {"Vzz_1e21_V_per_m2": -3.77, "asymmetry": 0.22, "Vzz_axis": "at 78° to its shortest bond (to Br)", "isotope": "191Ir", "quadrupole_coupling_size_MHz": 74.3, "highest_NQR_line_MHz": 37.5}, "Br1": {"Vzz_1e21_V_per_m2": 38.0, "asymmetry": 0.66, "isotope": "79Br", "quadrupole_coupling_size_MHz": 283, "highest_NQR_line_MHz": 152}, "Br2": {"Vzz_1e21_V_per_m2": -37.1, "asymmetry": 0.63, "isotope": "79Br", "quadrupole_coupling_size_MHz": 277, "highest_NQR_line_MHz": 147}, "Br3": {"Vzz_1e21_V_per_m2": 36.6, "asymmetry": 0.64, "isotope": "79Br", "quadrupole_coupling_size_MHz": 273, "highest_NQR_line_MHz": 145}}}, "ground_state": {"method": "r²SCAN+rVV10", "program": "dft", "energy_above_hull_meV_per_atom": 66, "magnetic_order": "ferromagnetic", "kind_of_order_is_decided_in_this_method": false}, "notes_on_the_results": {"notes": ["By Löwdin's projections in the DFT code, Ir's d orbitals hold 7.76 electrons, and dxy + dx²−y² − (dxz + dyz)/2 − dz² is −0.06, with z along the axis of Vzz. These counts move charge from anions to cations, so they compare only between sites with like neighbours, and to about 0.03 electron. A positive imbalance makes Vzz more positive, but uneven p orbitals, which aren't counted, often outweigh it.", "The gradient at Ir is less sure than the known error says.", "The remaining notes are on the crystal's structure and ground state.", "The crystal's relaxation began in space group P312 with 9 atoms in the primitive cell, and didn't keep that symmetry.", "The magnetic order is undecided, since the lowest states are too close to rank with confidence."]}, "run_times": {"this_property": ["r²SCAN+rVV10 single point with electric field gradients (9 atoms, 144 k-points, spin-polarised): 2.0 min on 4 vCPUs (Intel Xeon).", "r²SCAN+rVV10 single point (9 atoms, 144 k-points, spin-polarised): 35 s on 16 vCPUs (Intel Xeon).", "Together these used 17 vCPU-minutes."]}}